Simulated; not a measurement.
{"formula": "Sr2SiS4", "space_group": "Pnma", "property": "relaxed structure and formation energy", "method": {"name": "r²SCAN", "program": "dft", "known_error": "On compounds other than oxides and halides in our tests, it missed measured formation enthalpies by 0.06 eV per atom and volumes by 1.6% on average. Its competing phases and elements may have used any of our builds. Put on one zero, their energies agreed within 0.13 meV per atom in nine of ten, but about one magnetic run in fifty ended in another state."}, "notes": ["A learned potential took the relaxation's first steps, and DFT finished it. No distortion of lower symmetry was looked for, except any that an order of spins or orbitals brings, so the crystal may be unstable against one.", "The hull is built from a list of measured and predicted phases of these elements, in the same method. Most of those were relaxed by a learned potential and then loosely by DFT, which in a few left the potential's cell as it was.", "A label such as Sr1 counts that element's sites, in the structure's order.", "The gap in r²SCAN is typically 20 to 30% too narrow, by our tests."], "structure": {"cell": {"a": 8.485, "b": 6.669, "c": 12.085}, "sites": [["Sr", "4c", 0.0214, 0.25, 0.1713], ["Sr", "4c", 0.3764, 0.25, 0.9327], ["Si", "4c", 0.2765, 0.25, 0.5728], ["S", "4c", 0.0229, 0.25, 0.9139], ["S", "4c", 0.1933, 0.25, 0.4069], ["S", "8d", 0.1748, 0.506, 0.6456]], "relaxed_in": "r²SCAN", "before_relaxation": {"source": "a calculated one from the Open Quantum Materials Database", "space_group": "Pnma", "cell": {"a": 8.524, "b": 6.66, "c": 12.124}, "sites": [["Sr", "4c", 0.0239, 0.25, 0.1689], ["Sr", "4c", 0.3768, 0.25, 0.9324], ["Si", "4c", 0.2753, 0.25, 0.5714], ["S", "4c", 0.0214, 0.25, 0.9118], ["S", "4c", 0.1962, 0.25, 0.4044], ["S", "8d", 0.1719, 0.5075, 0.6435]]}}, "values": {"formation_energy_eV_per_atom": -1.773, "energy_above_hull_meV_per_atom": 46, "cohesive_energy_eV_per_atom": 4.64, "band_gap_eV": 3.47, "gap_is_direct": false, "least_direct_gap_eV": 3.49, "density_g_per_cm3": 3.22, "volume_Å3_per_atom": 24.42, "magnetic_order": "none", "dimensions_of_bonding": 3, "is_polar": false, "nearest_neighbours_Å": {"Si–S": 2.1, "Sr–S": 2.94}, "neighbours": {"Sr1": "9 S at 2.94 to 3.51 Å", "Sr2": "8 S at 3.01 to 3.40 Å and 1 Si at 3.40 Å", "Si": "4 S (1 at 2.10, 2 at 2.11 and 1 at 2.12 Å) [SiS₄ tetrahedron, angles 105 to 114°]", "S1": "1 Si at 2.10 Å and 4 Sr (1 at 3.01, 1 at 3.11 and 2 at 3.51 Å)", "S2": "1 Si at 2.12 Å and 5 Sr at 2.94 to 3.40 Å", "S3": "1 Si at 2.11 Å and 4 Sr at 3.06 to 3.21 Å"}, "lowest_mixture_of_other_formulas": [{"formula": "SrSi2S5", "space_group": "I-42d", "share_of_atoms": 0.571, "formation_energy_eV_per_atom": -1.229, "structure_is_from": "our own calculations"}, {"formula": "SrS", "space_group": "Fm-3m", "share_of_atoms": 0.429, "formation_energy_eV_per_atom": -2.464, "structure_is_from": "the Materials Project"}], "energy_above_that_mixture_meV_per_atom": -15}, "measured": ["Measured on Sr2SiS4 (monoclinic P21/m): band gap 4.35 eV (powder, diffuse reflectance).", "Measured on Sr2SiS4 (monoclinic, P21/m): density 3.23 g/cm³ (X-ray density).", "Measured on Sr2SiS4 (monoclinic, P21/m): density 3.18 g/cm³ (direct density measurement).", "Measured on Sr2SiS4 (P21/m): optical gap 4.35 eV (roughly, the onset of absorption, at an unstated temperature, by diffuse reflectance, on a powder)."], "notes_on_the_results": {"notes": ["Through its 9 S, Sr1 shares faces with 4 Sr, edges with 6 Sr and 3 Si, and corners with 5 Sr and 3 Si. Through its 8 S, Sr2 shares faces with 4 Sr and 1 Si, edges with 4 Sr and 2 Si, and corners with 5 Sr and 1 Si. Through its 4 S, Si shares a face with 1 Sr, edges with 5 Sr, and corners with 4 Sr.", "The formation energy is relative to fcc Sr (ferromagnetic in r²SCAN, unlike the real metal; the moments lower that metal by about 8 meV per Sr atom), diamond Si and orthorhombic S₈.", "The crystal lies 46 meV per atom above another structure of this formula, one from the Materials Project in space group P2_1/m. That structure has a formation energy of −1.819 eV per atom and 24.7 Å³ per atom, and is listed with 14 atoms in its primitive cell. On its own mesh of k-points, that structure's gap is 3.5 eV in r²SCAN. The Materials Project or the COD lists a sample in that space group.", "No moments survive from a start with parallel spins.", "The band gap is indirect, from Γ to a point near k = (0.33, 0, 0). At their nearest, the two edges' k-points lie 0.25 Å⁻¹ apart. The least direct gap lies at Γ. Here k is in the reciprocal axes of the conventional cell."]}, "run_times": {"relaxation_and_ground_state": ["The learned potential PET-MAD, first guess at the structure, which DFT may not use (28 atoms): 13 s on 4 vCPUs (AMD EPYC).", "r²SCAN single point (28 atoms, 18 k-points, spin-polarised): 33 s on 4 vCPUs (AMD EPYC).", "r²SCAN single point (28 atoms, 72 k-points): 11 s on 16 vCPUs (AMD EPYC).", "r²SCAN relaxation (28 atoms, 18 k-points, 6 steps): 20 s on 16 vCPUs (Intel Xeon).", "r²SCAN single point with band energies, 2 runs (28 atoms, 18 k-points): 10 s (bands at 15 k-points) and 23 s (bands at 61 k-points) on 16 vCPUs (AMD EPYC).", "Together these used 20 vCPU-minutes."]}}